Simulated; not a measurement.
{"formula": "CdTh(AsO4)2", "space_group": "I-4m2", "property": "effective masses", "method": {"name": "r²SCAN without spin–orbit coupling or phonons, as the bare bands' conductivity masses, averaged over each edge's carriers at 300 K", "program": "The DFT code and BoltzTraP2 26.3.1"}, "notes": ["A carrier's mass is the harmonic mean over directions.", "The distance to the next band is the least at one k-point, among the states within 0.1 eV of the edge.", "In reality an actinide's 5f bands are much changed by spin–orbit coupling and by correlation, which are left out, so the figures for any edge that is made of them are only a rough guide.", "Coordinates of k are in the reciprocal axes of the conventional cell.", "The remaining notes are on the crystal's structure and ground state.", "The gap in r²SCAN is typically 20 to 30% too narrow, by our tests."], "caution": "Some of these results are doubtful; see the notes after them.", "structure": {"cell": {"a": 7.178, "c": 6.433}, "sites": [["Cd", "2a", 0, 0, 0], ["Th", "2c", 0, 0.5, 0.25], ["As", "2b", 0, 0, 0.5], ["As", "2d", 0, 0.5, 0.75], ["O", "8i", 0.1815, 0, 0.666], ["O", "8i", 0.3204, 0, 0.0788]], "relaxed_in": "r²SCAN", "starting_structure": "a calculated one from the Alexandria database"}, "values": {"electron_mass_mₑ": 0.42, "electron_masses_by_direction_mₑ": {"in the ab plane": 0.44, "along c": 0.37}, "electron_density_of_states_mass_mₑ": 0.41, "effective_density_of_conduction_states_at_300_K_per_cm3": 6.6e+18, "conduction_bottom_at": "Γ", "distance_to_the_next_conduction_band_eV": 2.06, "hole_mass_mₑ": 3.5, "hole_masses_by_direction_mₑ": {"in the ab plane": 3.2, "along c": 4.4}, "hole_density_of_states_mass_mₑ": 11, "effective_density_of_valence_states_at_300_K_per_cm3": 8.9e+20, "valence_top_at": "zone-boundary point k = (0.5, 0, 0.5)", "distance_to_the_next_valence_band_eV": 0.0}, "ground_state": {"method": "r²SCAN", "program": "dft", "energy_above_hull_meV_per_atom": 6, "magnetic_order": "none"}, "notes_on_the_results": {"notes": ["The remaining notes are on the crystal's structure and ground state.", "The crystal lies 6 meV per atom above another structure of this formula, one from our own calculations in space group I-4."], "on_the_method": {"known_error": "We have no test on bands as narrow as its holes', whose masses depend strongly on the functional, and whose real carriers often hop as small polarons."}}, "run_times": {"this_property": ["r²SCAN single point with band energies, 2 runs (12 atoms, 4×4×4 k-mesh): 13 s (bands at 17 k-points) and 18 s (bands at 40 k-points) on 4 vCPUs (Intel Xeon).", "r²SCAN single point with band energies, 4 runs (12 atoms, 4×4×4 k-mesh): from 14 s (bands at 223 k-points) to 41 s (bands at 320 k-points) on 16 vCPUs (Intel Xeon), summing to 93 s.", "BoltzTraP2, band interpolation and Boltzmann transport (12 atoms, 7 bands, 503 irreducible k-points): 29 s on 4 vCPUs (AMD EPYC).", "Together these used 29 vCPU-minutes."]}}